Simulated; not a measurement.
{"formula": "BiIrO4", "space_group": "P2_1/c", "property": "relaxed structure and formation energy", "method": {"name": "r²SCAN", "program": "dft", "known_error": "On oxides and halides in our tests, it missed measured formation enthalpies by 0.07 eV per atom and volumes by 1% on average. Its competing phases and elements may have used any of our builds. Put on one zero, their energies agreed within 0.13 meV per atom in nine of ten, but about one magnetic run in fifty ended in another state."}, "notes": ["A learned potential took the relaxation's first steps, and DFT finished it. No distortion of lower symmetry was looked for, except any that an order of spins or orbitals brings, so the crystal may be unstable against one.", "The values with spin–orbit coupling rest on a further run, with no atom moved and the spins started along c. All the others leave it out. In our tests on four compounds of Pb, formation energies lay 0.12 eV per atom below measured enthalpies on average without the coupling, and 0.03 below with it.", "The hull is built from a list of measured and predicted phases of these elements, in the same method. Most of those were relaxed by a learned potential and then loosely by DFT, which in a few left the potential's cell as it was.", "In our tests the cohesive energies of 22 transition metals missed by 0.4 eV per atom on average, and a compound carries its elements' errors in proportion.", "Without spin–orbit coupling, which lowers free atoms of Tl, Pb, Bi and Po, the cohesive energy is too high.", "The states at the Fermi level are averaged over about 0.1 eV.", "A label such as O1 counts that element's sites, in the structure's order.", "The formation energy is relative to rhombohedral Bi, fcc Ir and O₂ molecules.", "Our list of phases has no other structure of this formula, so none was compared.", "Without a U, r²SCAN can turn an insulating oxide or halide with moments into a metal.", "The magnetic orders were compared without spin–orbit coupling, which is strong on Ir, and can change which is lowest.", "r²SCAN can give a metal moments that are too large, or that the real one lacks, and can choose the wrong order."], "caution": "Some of these results are doubtful; see the notes after them.", "values": {"formation_energy_eV_per_atom": -1.014, "energy_above_hull_meV_per_atom": 28, "cohesive_energy_eV_per_atom": 4.48, "band_gap_eV": 0.0, "states_at_fermi_level_per_eV_per_atom": 0.44, "unenhanced_sommerfeld_coefficient_mJ_per_K2_per_mol_of_atoms": 1.04, "density_g_per_cm3": 10.2, "volume_Å3_per_atom": 12.63, "magnetic_order": "antiferromagnetic", "kind_of_order_is_decided_in_this_method": false, "net_moment_μB_per_formula_unit": 0.0, "formation_energy_with_spin_orbit_eV_per_atom": -0.958, "band_gap_with_spin_orbit_eV": 0.0, "states_at_fermi_level_with_spin_orbit_per_eV_per_atom": 0.48, "dimensions_of_bonding": 3, "is_polar": false, "nearest_neighbours_Å": {"Ir–O": 1.92, "Bi–O": 2.28}, "neighbours": {"Bi": "7 O at 2.28 to 2.72 Å [1 more O at 3.10 Å]", "Ir": "6 O at 1.92 to 2.01 Å [IrO₆ octahedron, angles 79 to 100°]", "O1": "1 Ir at 1.98 Å and 3 Bi (1 at 2.28, 1 at 2.33 and 1 at 2.72 Å)", "O2": "1 Ir at 1.92 Å and 2 Bi at 2.28 and 2.29 Å", "O3": "2 Ir at 1.96 and 1.98 Å (142° apart) and 1 Bi at 2.34 Å", "O4": "2 Ir at 1.95 and 2.01 Å (135° apart) and 1 Bi at 2.45 Å"}, "shortest_distances_of_other_pairs_Å": {"Bi–Ir": 3.37, "Ir–Ir": 3.66, "Bi–Bi": 3.74}, "lowest_mixture_of_other_formulas": [{"formula": "Bi3Ir3O11", "space_group": "Pn-3", "share_of_atoms": 0.944, "formation_energy_eV_per_atom": -1.102, "structure_is_from": "the Materials Project"}, {"formula": "O2", "space_group": "C2/m", "share_of_atoms": 0.056, "formation_energy_eV_per_atom": -0.028, "structure_is_from": "the Materials Project"}], "energy_above_that_mixture_meV_per_atom": 28}, "structure": {"cell": {"a": 7.541, "b": 5.465, "c": 7.455, "beta": 99.46}, "sites": [["Bi", "4e", 0.1668, 0.2228, 0.3864], ["Ir", "4e", 0.3383, 0.7321, 0.2013], ["O", "4e", 0.1145, 0.5384, 0.1836], ["O", "4e", 0.1897, 0.0113, 0.1268], ["O", "4e", 0.3381, 0.633, 0.9483], ["O", "4e", 0.4367, 0.092, 0.7993]], "relaxed_in": "r²SCAN", "before_relaxation": {"source": "a calculated one from the Alexandria database", "space_group": "P2_1/c", "cell": {"a": 7.634, "b": 5.518, "c": 7.522, "beta": 99.44}, "sites": [["Bi", "4e", 0.1658, 0.2227, 0.3865], ["Ir", "4e", 0.3386, 0.7317, 0.2011], ["O", "4e", 0.1151, 0.537, 0.1807], ["O", "4e", 0.189, 0.0109, 0.126], ["O", "4e", 0.3375, 0.633, 0.9476], ["O", "4e", 0.4373, 0.0894, 0.8017]]}}, "notes_on_the_results": {"notes": ["Through its 7 O, Bi shares edges with 3 Bi and 3 Ir, and corners with 2 Bi and 3 Ir. Through its 6 O, Ir shares edges with 3 Bi, and corners with 3 Bi and 4 Ir (Ir–O–Ir 135 to 142°).", "The relaxed crystal is itself among the listed phases, one from Alexandria.", "The magnetic order is undecided, since the lowest states are too close to rank with confidence.", "Spin–orbit coupling takes its largest spin moment from 0.40 to 0.19 μB."]}, "run_times": {"relaxation_and_ground_state": ["The learned potential PET-MAD, first guess at the structure, which DFT may not use (24 atoms): 16 s on 4 vCPUs (Intel Xeon).", "r²SCAN single point, 16 runs: from 28 s (24 atoms, 32 k-points, spin-polarised) to 2.4 min (24 atoms, 336 k-points, spin-polarised) on 4 vCPUs, summing to 18 min.", "r²SCAN single point, 2 runs (48 atoms, 32 k-points, spin-polarised, light settings): 28 to 34 s each on 16 vCPUs.", "r²SCAN single point, 2 runs (48 atoms, spin-polarised): 4 s (32 k-points, light settings) and 5 s (168 k-points) on one H100 GPU.", "r²SCAN relaxation (24 atoms, 120 k-points, spin-polarised, 8 steps): 32 s on 16 vCPUs (AMD EPYC).", "r²SCAN relaxation (24 atoms, 120 k-points, spin-polarised, 7 steps): 6 s on one H100 GPU.", "r²SCAN single point (24 atoms, 336 k-points, spin-polarised): 8.2 min on 4 vCPUs (AMD EPYC 9R45).", "r²SCAN single point with band energies (24 atoms, 336 k-points, bands at 236 k-points, spin-polarised): 2.2 min on 16 vCPUs (AMD EPYC).", "r²SCAN single point with density of states (24 atoms, 64 k-points, 512-point k-mesh for the density of states, spin-polarised): 68 s on 16 vCPUs (AMD EPYC).", "r²SCAN+SOC single point with density of states (24 atoms, 64 k-points, 512-point k-mesh for the density of states): 22 min on 16 vCPUs (Intel Xeon).", "Together these used 9.0 vCPU-hours and 15 s of an H100."]}}